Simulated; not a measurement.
{"formula": "CdZn3S4", "space_group": "P-43m", "property": "self-trapping of a carrier as a small polaron", "of": {"carrier": "electron"}, "method": {"name": "r²SCAN supercell at one k-point, searched from several distortions in PBEsol, with the carrier's self-interaction avoided by taking its energy from an orbital of the distorted, neutral cell and its forces from a run with a twentieth of it, and corrected for the cell's size", "program": "VASP 6.6.1, with our DFT code for the permittivities, and pydefect 0.10.1 for the correction", "known_error": "In 34 cases in oxides and halides, of which only three were free holes, it agreed with measurement on whether a carrier traps itself."}, "notes": ["A starting distortion around a single atom was calculated for Zn, and for no other element.", "The remaining notes are on the crystal's structure and ground state.", "The gap in r²SCAN is typically 20 to 30% too narrow, by our tests."], "values": {"trapping_energy_eV": 0.0}, "structure": {"cell": {"a": 5.511}, "sites": [["Cd", "1a", 0, 0, 0], ["Zn", "3c", 0, 0.5, 0.5], ["S", "4e", 0.2625, 0.2625, 0.2625]], "relaxed_in": "r²SCAN", "starting_structure": "a calculated one from the Materials Project"}, "ground_state": {"method": "r²SCAN", "program": "our DFT code", "energy_above_hull_meV_per_atom": 18, "magnetic_order": "none"}, "notes_on_the_results": {"notes": ["The supercell has 48 atoms, and its images lie 9.5 Å apart. In that cell, at one mean-value k-point, away from Γ, VASP relaxed two starting distortions with PBEsol, in which none bound the electron, and then the likeliest of them with r²SCAN. In r²SCAN, at that k-point, the undistorted cell's lowest empty orbital is 59% on S, 32% on Zn and 9% on Cd, counting only what lies within spheres about the atoms, which would miss much of it if it is s-like.", "No self-trapped electron was found. Held on a single Zn (one with 4 S neighbours), it costs 1.52 eV more than a free electron at the conduction-band bottom, and is on the verge of spreading out. So the trapping energy is given as 0. A large polaron, wider than the cell, isn't ruled out."]}, "run_times": {"this_property": ["Our DFT code, r²SCAN single point (8 atoms, 54 k-points): 9 s on 4 vCPUs (Intel Xeon).", "Our DFT code, r²SCAN DFPT Γ-point phonons, permittivity and Born charges with their ground state (8 atoms, 5×5×5 k-mesh, further k-points of its own for the field's response): 16 s on 16 vCPUs (AMD EPYC).", "pydefect, finite-size charge corrections: 3 s on 4 vCPUs (AMD EPYC)."]}}